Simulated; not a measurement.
{"formula": "Ta2Pt3Se8", "space_group": "Pbam", "property": "point defect", "of": {"defect": "As on Se's site", "site": ["Se", "4g", 0.0308, 0.8418, 0]}, "method": {"name": "HSE06 supercell at one k-point, with the atoms held where r²SCAN left them after a search in PBEsol, and corrected for its size", "program": "VASP 6.6.1, with our DFT code for the band gap and the permittivities, our DFT code for the step to the valence-band top, and pydefect 0.10.1 for the correction", "known_error": "Only two deep acceptors' levels were checked, which were 0.06 and 0.13 eV deeper than measured. Any check of this hybrid's levels against measurement, here or in the notes, used r²SCAN's step from the supercell's highest filled level to the valence-band top. None was repeated with the hybrid's own step, which is used here. That step is calculated in our DFT code, and is taken to be the same in VASP."}, "notes": ["Only the nearest neighbours are listed, so longer bonds may be left out."], "values": {"host_band_gap_eV": 1.17, "stable_charges": null, "transition_levels": [{"charges": "0/-1", "above_valence_band_eV": 0.47, "below_conduction_band_eV": 0.7}]}, "structure": {"cell": {"a": 11.07, "b": 15.297, "c": 3.587}, "sites": [["Pt", "2a", 0, 0, 0], ["Pt", "4g", 0.1441, 0.2778, 0], ["Ta", "4h", 0.2006, 0.8749, 0.5], ["Se", "4g", 0.0308, 0.8418, 0], ["Se", "4g", 0.2216, 0.9996, 0], ["Se", "4h", 0.0667, 0.3747, 0.5], ["Se", "4h", 0.2347, 0.7085, 0.5]], "relaxed_in": "r²SCAN", "starting_structure": "a calculated one from the Materials Project"}, "ground_state": {"method": "r²SCAN", "program": "our DFT code", "energy_above_hull_meV_per_atom": 0, "magnetic_order": "none"}, "notes_on_the_results": {"notes": ["Charges from +1 to −1 were calculated, in a supercell of 78 atoms whose images lie 10.8 Å apart. There, at one mean-value k-point, away from Γ, VASP relaxed ten defect structures with PBEsol, and then, with r²SCAN, the best at each charge that the defect held. A relaxation stops, often at its first step in the second functional, once it is predicted to gain under 4 meV more in the first or 8 meV in the second, and that gain is counted. One that runs out of steps may have up to 50 meV left. The size correction (after Kumagai and Oba) uses a static permittivity of 11.7 to 18.6 by axis. Of three sites it is on the one that is lowest at a charge of −1, by 0.17 and 0.20 eV in PBEsol. Its other charges were started only there, and on another site its levels may differ. Of the four sites that Se has, only three were calculated.", "VASP then ran HSE06 on four of the defect's structures and on the perfect cell, with the atoms held. Those are the states that were stable in r²SCAN or might become so, and the hybrid hasn't tested any other charge. The valence-band top is the perfect cell's highest level, moved by HSE06's own step from its k-point to the true top, and the gap of 1.2 eV is HSE06's by our DFT code. These values leave out spin–orbit coupling, which narrows the ground state's gap by 0.05 eV. The step from the perfect cell's highest filled level to the valence-band top is 0.12 eV, by two HSE06 runs in our DFT code on r²SCAN's structures: the perfect supercell at its one k-point, and the crystal's own cell on a k-mesh. Having only one k-point shifts that level, usually downwards through the exact exchange, and counting the step from it cancels that error.", "The level (0/−1) lies 0.47 eV above the valence-band top and 0.70 eV below the conduction-band bottom. It isn't known whether the defect can turn positive.", "At a charge of −1, it has 2 Pt at 2.45 to 2.58 Å and 2 Ta at 2.64 Å, where Se had 2 Pt at 2.44 to 2.66 Å and 2 Ta at 2.65 Å. At a charge of 0, with one unpaired electron and 43% of the atoms' spin on one Pt and one As, it has 2 Pt at 2.41 to 2.51 Å and 2 Ta at 2.67 Å, where Se had 2 Pt at 2.44 to 2.66 Å and 2 Ta at 2.65 Å.", "With two or more holes, this defect may have a lower structure than the search found, since the atoms around it can then bond or move in more ways than were tried. So the values that this is likeliest to change aren't given, and the others are for the structures that were found.", "The remaining notes are on the crystal's structure and ground state.", "At its size, the gap in r²SCAN is typically 20 to 40% too narrow, by our tests, and can be under half the real one."]}, "run_times": {"this_property": ["Our DFT code, r²SCAN single point (26 atoms, 20 k-points): 24 s on 4 vCPUs (AMD EPYC).", "Our DFT code, HSE06 single point with band energies (26 atoms, 24 k-points, bands at 2 k-points): 5.2 min on 32 vCPUs (AMD EPYC).", "Our DFT code, HSE06 single point (26 atoms, 24 k-points): 4.2 min on 32 vCPUs (AMD EPYC).", "Our DFT code, r²SCAN single point with band energies (26 atoms, 32 k-points, bands at 4 k-points): 42 s on 4 vCPUs (AMD EPYC).", "Our DFT code, r²SCAN DFPT Γ-point phonons, permittivity and Born charges with their ground state (26 atoms, 40 k-points, further k-points of its own for the field's response): 15 s on one H100 GPU.", "pydefect, finite-size charge corrections, 18 runs: 2 to 3 s each on 4 vCPUs (Intel Xeon), summing to 39 s.", "Our DFT code, HSE06 single point of the perfect supercell for the step to the valence-band top (78 atoms, 1 k-point): 1.7 min on 16 vCPUs (Intel Xeon).", "Our DFT code, HSE06 single point with band edges for the step to the valence-band top (26 atoms, 42 k-points): 2.8 min on 16 vCPUs (Intel Xeon).", "Its runs, timed or not, include those on the perfect crystal, and the semilocal search for the defect's structures."]}}